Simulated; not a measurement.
{"conductor": "Rh (fcc)", "space_group": "Fm-3m (225)", "shape": "a free-standing (110) film", "atoms_in_the_bare_cut's_repeat": "Rh9", "cover_on_the_upper_face": "Cl", "nominal_thickness_nm_at_r²SCAN's_lattice": 1.21, "series": ["The (110) films of Rh (fcc), with Cl on the upper face", "Covers on the 1.21 nm (110) film of Rh (fcc)"], "about": "The ballistic conductance counts the channels that are open along the current, with the atoms at rest. It's the most that this perfect periodic structure could pass, with ideal contacts, and isn't a resistivity: a real line conducts far less once it's longer than a mean free path, and roughness can scatter its surface's states most.", "method": "Plane-wave PAW DFT in VASP, in r²SCAN, PBEsol and RPBE, at 450 eV, with the datasets Cl and Rh_pv, about 13 Å of vacuum and no dipole correction. The structure is r²SCAN's, and in PBEsol and RPBE it's scaled evenly to that method's own bulk volume, without being relaxed again. The self-consistent run, which gives the work function, has a Gaussian smearing of 0.06 eV, and k-points that span 60 Å or more. In its fixed potential we took the bands and their slopes at 204 k-points in r²SCAN. Our own script then continued each level linearly across its cell of that mesh, found the chemical potential at 300 K, and averaged the number of open channels over the electrons' energies. The bulk's values are calculated likewise, along the same direction. The nominal thickness is that of a layer that holds the conductor's atoms at the bulk's mean volume for an atom. The adsorption energy is over the bare film and half of a molecule of Cl2, at 0 K and with no zero-point energy, so a negative one binds. 1 fΩ m² is 10⁻¹⁵ Ω m², and one quantum is 77.5 µS.", "structure_found_by": "It's a flat cut through the crystal. It keeps r²SCAN's bulk lattice along its plane, in the shortest repeat. PBEsol relaxed all its atoms, both as cut and from a shaken start with no symmetry. The shaken one ended no lower, to within 5 meV, so r²SCAN then relaxed the other. Longer repeats and other packings weren't searched, so it needn't be the lowest form, and a real film might reconstruct or break up. One Cl atom in each repeat was then set on the upper face at 6 places in turn, and the whole film was shaken and relaxed in PBEsol. Those ended up to 0.17 eV apart, and r²SCAN relaxed the lowest, in any symmetry that it nearly had and that cost it no energy. It did the same for the next that was over 0.02 eV higher, and this is the lower of the two. Other coverages, other orders and starts beneath the face weren't tried. The cover has one atom in each repeat of the bare film, or 9.8 per nm². It's perfectly ordered, so it changes the bands but scatters nothing. Its atoms lie 2.7 Å apart, in rows that are 3.8 Å apart and run at 0° to [1-10] and 90° to [001]. r²SCAN's relaxation has 0.1 eV of smearing, and k-points that span 40 Å or more. With those it also tried a start with parallel moments and one with mixed signs. The cell is 0.016 eV lower with moments, so it was relaxed again with them, and the other methods start from those. Each method's final run also started from larger moments, whose state is taken, with no further relaxation, if it's over 3 meV lower. Another magnetic order may be lower still. The bare film, with which it's compared, is magnetic.", "tests": "Our sums gave free electrons' exact conductance within 1% in one, two and three dimensions, but they can miscount at a node or a small gap, usually upwards, unless the mesh there is very fine. Several metals' bulk conductances are within about 1% of those that a second code, our DFT code, gave by another method, and CoSi's and CuAl2's within 3%. A finer mesh moved most tested bulks' by at most about 1%. In seven films, of Cu, Ru, Mo, NiAl, MoP, CoSi and NbAs, a cutoff of 600 eV, 5 Å more vacuum, denser k-points or a finer mesh for the bands moved r²SCAN's conductance by at most 1.1%, its excess energy by 0.4% and its work function by 0.03 eV (0.7%). ", "lab_check": "The conductance hasn't been checked against measurements. The work functions missed our check, on 24 clean faces of ten elements, in films of 1.5 nm or more, against Derry, Kern and Worth's recommended values (as arXiv:1902.07811 quotes them). On average r²SCAN's were 0.28 eV (5.9%) off, PBEsol's 0.20 eV (4.2%) and RPBE's 0.41 eV (8.7%), mostly too low, where our mark was 5%. Their changes between faces were 38 to 43% off, against a mark of 35%, though about 89% had the right sign.", "doubts": ["Some of these results are doubtful; see the notes after them."], "results": {"r²SCAN": {"ballistic_conductance_along": {"[1-10]": {"in_quanta_of_2e2_over_h_per_nm_of_width": 23.5, "per_area_of_the_cross_section_per_fOhm_m2": 1.51, "the_bulk's_per_fOhm_m2": 2.31, "over_the_bulk's": 0.651, "over_the_bare_film's": 0.904, "quanta_with_the_chemical_potential_shifted_by_eV": {"-0.2": 24.7, "-0.1": 24.1, "+0.1": 24.7, "+0.2": 25.3}, "percent_in_the_up_spin": 53, "conductivity_over_the_bulk's_if_all_states_had_one_lifetime": 0.51}, "[001]": {"in_quanta_of_2e2_over_h_per_nm_of_width": 18.2, "per_area_of_the_cross_section_per_fOhm_m2": 1.17, "the_bulk's_per_fOhm_m2": 2.38, "over_the_bulk's": 0.491, "over_the_bare_film's": 0.802, "quanta_with_the_chemical_potential_shifted_by_eV": {"-0.2": 18.3, "-0.1": 18.4, "+0.1": 18.7, "+0.2": 19.1}, "percent_in_the_up_spin": 55, "conductivity_over_the_bulk's_if_all_states_had_one_lifetime": 0.27}}, "density_of_states_at_the_chemical_potential_per_eV_and_atom_of_the_conductor": 1.2, "the_bulk's_density_of_states": 1.23, "mean_of_the_two_faces'_work_functions_eV": 4.94, "adsorption_energy_eV_per_atom": -1.59, "moments_in_the_atoms'_spheres_muB": {"least": -0.06, "most": 0.76, "sum": 1.11}}, "PBEsol": {"lengths_scaled_by": 0.9935, "ballistic_conductance_along": {"[1-10]": {"in_quanta_of_2e2_over_h_per_nm_of_width": 25.6, "per_area_of_the_cross_section_per_fOhm_m2": 1.65, "the_bulk's_per_fOhm_m2": 2.33, "over_the_bulk's": 0.708, "over_the_bare_film's": 0.938, "quanta_with_the_chemical_potential_shifted_by_eV": {"-0.2": 23.4, "-0.1": 23.7, "+0.1": 26.1, "+0.2": 26.2}, "conductivity_over_the_bulk's_if_all_states_had_one_lifetime": 0.521}, "[001]": {"in_quanta_of_2e2_over_h_per_nm_of_width": 20.1, "per_area_of_the_cross_section_per_fOhm_m2": 1.29, "the_bulk's_per_fOhm_m2": 2.39, "over_the_bulk's": 0.54, "over_the_bare_film's": 0.799, "quanta_with_the_chemical_potential_shifted_by_eV": {"-0.2": 18.0, "-0.1": 18.6, "+0.1": 20.7, "+0.2": 21.7}, "conductivity_over_the_bulk's_if_all_states_had_one_lifetime": 0.271}}, "density_of_states_at_the_chemical_potential_per_eV_and_atom_of_the_conductor": 1.46, "the_bulk's_density_of_states": 1.24, "mean_of_the_two_faces'_work_functions_eV": 4.91, "adsorption_energy_eV_per_atom": -1.65, "moments_in_the_atoms'_spheres_muB": "none"}, "RPBE": {"lengths_scaled_by": 1.0128, "ballistic_conductance_along": {"[1-10]": {"in_quanta_of_2e2_over_h_per_nm_of_width": 25.0, "per_area_of_the_cross_section_per_fOhm_m2": 1.58, "the_bulk's_per_fOhm_m2": 2.26, "over_the_bulk's": 0.699, "over_the_bare_film's": 0.942, "quanta_with_the_chemical_potential_shifted_by_eV": {"-0.2": 23.5, "-0.1": 22.9, "+0.1": 25.5, "+0.2": 25.7}, "conductivity_over_the_bulk's_if_all_states_had_one_lifetime": 0.517}, "[001]": {"in_quanta_of_2e2_over_h_per_nm_of_width": 20.1, "per_area_of_the_cross_section_per_fOhm_m2": 1.27, "the_bulk's_per_fOhm_m2": 2.33, "over_the_bulk's": 0.545, "over_the_bare_film's": 0.798, "quanta_with_the_chemical_potential_shifted_by_eV": {"-0.2": 17.8, "-0.1": 18.3, "+0.1": 20.8, "+0.2": 22.0}, "conductivity_over_the_bulk's_if_all_states_had_one_lifetime": 0.271}}, "density_of_states_at_the_chemical_potential_per_eV_and_atom_of_the_conductor": 1.62, "the_bulk's_density_of_states": 1.38, "mean_of_the_two_faces'_work_functions_eV": 4.82, "adsorption_energy_eV_per_atom": -1.04, "moments_in_the_atoms'_spheres_muB": "none"}}, "agreement_on_the_conductance_per_area": {"[1-10]": {"range_across_methods_as_percent_of_their_mean": 9, "it_is": "below the bulk's in every method"}, "[001]": {"range_across_methods_as_percent_of_their_mean": 10, "it_is": "below the bulk's in every method"}}, "inside_the_film": {"about": "In r²SCAN. The shares of the conductance along [1-10] weigh each state by its projections on the atoms' spheres, which favour d orbitals.", "layers": 9, "spacings_of_the_top_layers_in_the_bulk_and_here_A": [[1.345, 1.365], [1.345, 1.317], [1.345, 1.349]], "the_cover": {"atoms_per_nm2": 9.8, "height_over_the_conductor's_highest_atom_A": 1.5, "bonds_within_1.25_times_its_shortest_A": {"Rh": [2.42, 2.42]}, "percent_of_the_conductance": 2.3}, "percent_of_the_conductance_by_layer_from_the_top": [["Rh", 10.4], ["Rh", 11.8], ["Rh", 11.9], ["Rh", 9.8], ["Rh", 10.9], ["Rh", 10.8], ["Rh", 9.8], ["Rh", 10.8], ["Rh", 11.5]]}, "structure_in_r²SCAN": {"repeat_A": [[2.6902, 0.0, 0.0], [0.0, 3.8045, 0.0]], "currents'_directions": {"[1-10]": [1.0, 0.0, 0.0], "[001]": [0.0, 1.0, 0.0]}, "atoms_A": [["Rh", 0.009, -0.057, 7.66], ["Rh", 1.354, 1.846, 8.858], ["Rh", 0.009, -0.057, 10.245], ["Rh", 1.354, 1.846, 11.606], ["Rh", 0.009, -0.057, 12.899], ["Rh", 1.354, 1.846, 14.252], ["Rh", 0.009, -0.057, 15.601], ["Rh", 1.354, 1.846, 16.917], ["Rh", 0.009, -0.057, 18.283], ["Cl", 0.009, 1.846, 19.785]], "their_moments_muB": [0.73, 0.44, 0.0, -0.01, 0.01, -0.06, -0.04, -0.03, -0.01, 0.0]}, "notes_on_the_results": {"doubts": ["It has moments in r²SCAN, unlike the bulk in these runs. r²SCAN tends to overestimate a metal's moments, so they may be too large or spurious.", "The methods differ by over half on the largest moment, which is part of their spread.", "Cl atoms this close in their rows probably repel one another, so they bind more weakly than in a sparser cover, and their overlap may be much of the change in conductance."]}, "run_times": ["r²SCAN relaxation of a bulk crystal, in VASP, 2 runs (1 atoms): 15 to 30 s each on 16 vCPUs (AMD EPYC).", "r²SCAN bands of a bulk crystal, in VASP (1 atoms): 231 s on 16 vCPUs (Intel Xeon).", "PBEsol relaxation of a bulk crystal, in VASP, 2 runs (1 atoms): 5 to 12 s each on 16 vCPUs (AMD EPYC).", "PBEsol bands of a bulk crystal, in VASP (1 atoms): 99 s on 16 vCPUs (AMD EPYC).", "RPBE relaxation of a bulk crystal, in VASP, 2 runs (1 atoms): 14 to 16 s each on 16 vCPUs (AMD EPYC).", "RPBE bands of a bulk crystal, in VASP (1 atoms): 103 s on 16 vCPUs (AMD EPYC).", "PBEsol relaxation of a film, in VASP, 10 runs (9 to 10 atoms): 97 to 1,673 s each on 16 vCPUs (AMD EPYC, Intel Xeon).", "r²SCAN relaxation of a film, in VASP, 6 runs (9 to 10 atoms): 466 to 1,986 s each on 16 vCPUs (AMD EPYC, Intel Xeon).", "r²SCAN single point of a film, in VASP, 9 runs (9 to 10 atoms): 642 to 2,366 s each on 16 vCPUs (AMD EPYC, Intel Xeon).", "r²SCAN bands of a film, in VASP, 2 runs (9 to 10 atoms): 4,309 to 5,620 s each on 16 vCPUs (AMD EPYC).", "r²SCAN single point of a bulk crystal, in VASP (1 atoms): 80 s on 16 vCPUs (AMD EPYC).", "PBEsol bands of a film, in VASP, 2 runs (9 to 10 atoms): 1,656 to 1,729 s each on 16 vCPUs (AMD EPYC, Intel Xeon).", "PBEsol single point of a film, in VASP, 3 runs (9 to 10 atoms): 378 to 697 s each on 16 vCPUs (AMD EPYC, Intel Xeon).", "PBEsol single point of a bulk crystal, in VASP (1 atoms): 42 s on 16 vCPUs (Intel Xeon).", "RPBE bands of a film, in VASP, 2 runs (9 to 10 atoms): 1,089 to 1,348 s each on 16 vCPUs (Intel Xeon).", "RPBE single point of a film, in VASP, 3 runs (9 to 10 atoms): 445 to 763 s each on 16 vCPUs (AMD EPYC, Intel Xeon).", "RPBE single point of a bulk crystal, in VASP (1 atoms): 30 s on 16 vCPUs (AMD EPYC).", "PBEsol relaxation of a film, in VASP, which ended unfinished (10 atoms): 1,152 s on 16 vCPUs (AMD EPYC).", "r²SCAN relaxation of a molecule, in VASP, 2 runs (2 atoms): 20 to 36 s each on 16 vCPUs (Intel Xeon).", "r²SCAN single point of a molecule, in VASP (2 atoms): 18 s on 16 vCPUs (AMD EPYC).", "PBEsol relaxation of a molecule, in VASP, 2 runs (2 atoms): 10 to 11 s each on 16 vCPUs (Intel Xeon).", "PBEsol single point of a molecule, in VASP (2 atoms): 6 s on 16 vCPUs (Intel Xeon).", "RPBE relaxation of a molecule, in VASP, 2 runs (2 atoms): 8 to 14 s each on 16 vCPUs (AMD EPYC).", "RPBE single point of a molecule, in VASP (2 atoms): 9 s on 16 vCPUs (AMD EPYC)."]}